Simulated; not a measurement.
{"formula": "C4H16In2N2Sb2Se7", "space_group": "C2/c", "property": "relaxed structure and formation energy", "method": {"name": "r²SCAN+rVV10", "program": "dft", "known_error": "On molecular and organic crystals with hydrogen in our tests, none with a Hubbard U, it put 14 formation energies 0.1 eV per atom below their measured enthalpies, and made volumes 5% too small, on average. Its competing phases and elements may have used any of our builds. Put on one zero, their energies agreed within 0.13 meV per atom in nine of ten, but about one magnetic run in fifty ended in another state."}, "notes": ["The values with spin–orbit coupling rest on a further run, with no atom moved. All the others leave it out.", "The hull is built from a list of measured and predicted phases of these elements, in the same method. Most of those were relaxed by a learned potential and then loosely by DFT, which in a few left the potential's cell as it was.", "The formation energy leaves out zero-point energy, which matters with so much hydrogen, and in our tests those of compounds rich in N–H bonds lay 0.06 to 0.19 eV per atom below their measured enthalpies.", "The groups are judged by their atoms' distances, and leave out bonds to metals.", "A label such as H1 counts that element's sites, in the structure's order.", "Our list of phases has no other structure of this formula, so none was compared.", "The gap in r²SCAN+rVV10 is typically 20 to 30% too narrow, by our tests."], "values": {"formation_energy_eV_per_atom": -0.312, "energy_above_hull_meV_per_atom": 27, "cohesive_energy_eV_per_atom": 3.57, "band_gap_eV": 2.47, "gap_is_direct": false, "least_direct_gap_eV": 2.54, "density_g_per_cm3": 3.62, "volume_Å3_per_atom": 15.53, "magnetic_order": "none", "formation_energy_with_spin_orbit_eV_per_atom": -0.311, "band_gap_with_spin_orbit_eV": 2.43, "least_direct_gap_with_spin_orbit_eV": 2.5, "covalent_groups_of_non_metals_per_formula_unit": {"C2H8N": 2}, "dimensions_of_bonding": 2, "is_polar": false, "nearest_neighbours_Å": {"N–H": 1.03, "H–C": 1.09, "H–Se": 2.46, "In–Se": 2.59, "Sb–Se": 2.59}, "neighbours": {"N": "2 H at 1.03 Å (108° apart) and 2 C at 1.48 Å (C–N–C 113°)", "H1": "1 N at 1.03 Å, facing 1 Se at 2.46 Å (N–H···Se 150°)", "H2, H3, H4, H5, H7 and H8": "1 C at 1.09 Å", "H6": "1 N at 1.03 Å, facing 1 Se at 2.64 Å (N–H···Se 144°)", "In": "4 Se (2 at 2.59, 1 at 2.60 and 1 at 2.61 Å) [InSe₄ tetrahedron, angles 100 to 121°]", "Sb": "4 Se (3 at 2.59 to 2.61 and 1 at 3.39 Å) [SbSe₃ trigonal pyramid; 1 more Se at 3.77 Å]", "C1 and C2": "3 H at 1.09 Å and 1 N at 1.48 Å", "Se1": "2 H at 2.46 Å (bonded to other atoms) and 2 In at 2.59 Å (In–Se–In 107°)", "Se2": "2 Sb at 2.59 and 3.39 Å and 1 In at 2.61 Å", "Se3 and Se4": "1 In at 2.59 to 2.60 Å and 1 Sb at 2.60 to 2.61 Å (In–Se–Sb 93 to 94°)"}, "shortest_distances_of_other_pairs_Å": {"In–Sb": 3.77}, "lowest_mixture_of_other_formulas": [{"formula": "CH4", "space_group": "I-43m", "share_of_atoms": 0.364, "formation_energy_eV_per_atom": -0.258, "structure_is_from": "the Materials Project"}, {"formula": "InSbSe3", "space_group": "Pnma", "share_of_atoms": 0.303, "formation_energy_eV_per_atom": -0.492, "structure_is_from": "the Materials Project"}, {"formula": "NH3", "space_group": "P2_13", "share_of_atoms": 0.194, "formation_energy_eV_per_atom": -0.365, "structure_is_from": "the Materials Project"}, {"formula": "(NH4)2Se5", "space_group": "P2_1/c", "share_of_atoms": 0.091, "formation_energy_eV_per_atom": -0.278, "structure_is_by_analogy": true}, {"formula": "C", "share_of_atoms": 0.049}], "energy_above_that_mixture_meV_per_atom": 27}, "measured": ["Measured at an unlisted temperature: a = 20.365 Å, b = 7.187 Å, c = 17.168 Å and β = 123.55° (Wang et al., CrystEngComm, 2011; COD 7207066). The relaxed volume is 2.1% smaller. In the measured cell, the relaxed fractional coordinates put every atom but H within 0.10 Å of its measured place, and every H within 0.23 Å. A measured place of H is often rough, above all where it was found with X-rays, which hardly see H and put it too near the atom that it is bonded to.", "Measured: volume 15.86 Å³/atom (296 K, diffraction)."], "structure": {"cell": {"a": 19.93, "b": 7.222, "c": 17.127, "beta": 123.77}, "sites": [["N", "8f", 0.1959, 0.0755, 0.3527], ["H", "8f", 0.1386, 0.0699, 0.3396], ["H", "8f", 0.1553, 0.1392, 0.2134], ["H", "8f", 0.1706, 0.3345, 0.286], ["H", "8f", 0.1777, 0.1733, 0.7802], ["H", "8f", 0.2225, 0.1972, 0.9038], ["H", "8f", 0.2346, 0.1257, 0.4197], ["H", "8f", 0.2186, 0.3896, 0.1369], ["H", "8f", 0.2555, 0.2147, 0.3005], ["In", "8f", 0.0453, 0.2656, 0.8925], ["Sb", "8f", 0.0345, 0.2378, 0.452], ["C", "8f", 0.1942, 0.2007, 0.2829], ["C", "8f", 0.2212, 0.1157, 0.8495], ["Se", "4e", 0, 0.9471, 0.25], ["Se", "8f", 0.0824, 0.3775, 0.6145], ["Se", "8f", 0.1263, 0.4328, 0.4193], ["Se", "8f", 0.1362, 0.037, 0.0282]], "relaxed_in": "r²SCAN+rVV10", "before_relaxation": {"source": "a measured one from the Crystallography Open Database", "space_group": "C2/c", "cell": {"a": 20.365, "b": 7.187, "c": 17.168, "beta": 123.55}, "sites": [["N", "8f", 0.1948, 0.0725, 0.3506], ["H", "8f", 0.1463, 0.0705, 0.3401], ["H", "8f", 0.159, 0.1514, 0.2212], ["H", "8f", 0.1743, 0.3194, 0.2874], ["H", "8f", 0.1809, 0.1776, 0.7914], ["H", "8f", 0.2209, 0.1887, 0.8998], ["H", "8f", 0.2278, 0.1196, 0.4082], ["H", "8f", 0.2305, 0.3787, 0.1405], ["H", "8f", 0.2455, 0.2131, 0.2967], ["In", "8f", 0.0421, 0.2716, 0.8911], ["Sb", "8f", 0.0344, 0.2316, 0.4524], ["C", "8f", 0.1933, 0.2001, 0.2832], ["C", "8f", 0.2186, 0.1205, 0.8503], ["Se", "4e", 0, 0.9386, 0.25], ["Se", "8f", 0.0817, 0.3721, 0.6132], ["Se", "8f", 0.1214, 0.4289, 0.4178], ["Se", "8f", 0.1317, 0.0437, 0.0248]]}}, "notes_on_the_results": {"notes": ["DFT reaches this structure both by itself and after a learned potential has taken the relaxation's first steps. No distortion of lower symmetry was looked for, except any that an order of spins or orbitals brings, so the crystal may be unstable against one.", "Through its 4 Se, In shares an edge with 1 Sb, and corners with 1 In (In–Se–In 107°) and 2 Sb. Through its 4 Se, Sb shares edges with 1 In and 1 Sb, and corners with 2 In. That count leaves out N and C.", "The strongest bonds, judged by their lengths, form layers and separate C₂H₈N groups, and the shortest contact between those is H–Se at 2.46 Å. Between atoms other than H it is N–Se at 3.40 Å.", "The formation energy is relative to N₂ molecules, H₂ molecules, fcc In, rhombohedral Sb, graphite and trigonal Se.", "The relaxed crystal is itself among the listed phases, one from the Materials Project, and the Materials Project or the COD lists a sample in its space group.", "No moments survive from a start with parallel spins.", "The band gap is indirect, from a point near k = (0.86, 0.2, 0.05) to a point near k = (0.81, 0.43, 0). At their nearest, the two edges' k-points lie 0.20 Å⁻¹ apart. The least direct gap lies at a point near k = (0.75, 0.33, 0). Here k is in the reciprocal axes of the conventional cell."]}, "run_times": {"relaxation_and_ground_state": ["The learned potential PET-MAD, first guess at the structure, which DFT may not use (66 atoms): 28 s on 4 vCPUs (AMD EPYC).", "r²SCAN+rVV10 single point, 3 runs (66 atoms): from 19 s to 21 s (both of those: 15 k-points, spin-polarised) on 16 vCPUs (AMD EPYC), summing to 59 s.", "r²SCAN+rVV10 relaxation, 3 runs (66 atoms): from 49 s (48 k-points, 2 steps) to 57 s (15 k-points, 11 steps) on 16 vCPUs (AMD EPYC), summing to 2.6 min.", "r²SCAN+rVV10 single point with band energies, 3 runs (66 atoms, 15 k-points): from 46 s (bands at 51 k-points) to 78 s (bands at 45 k-points) on 16 vCPUs (AMD EPYC), summing to 2.9 min.", "r²SCAN+rVV10+SOC single point with band energies (66 atoms, 12 k-points, bands at 15 k-points): 97 s on 16 vCPUs (AMD EPYC).", "Together these used 2.2 vCPU-hours."]}}